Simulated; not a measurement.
{"formula": "AcIrZn", "space_group": "P6_3/mmc", "property": "relaxed structure and formation energy", "method": {"name": "r²SCAN", "program": "dft", "known_error": "On alloys and other crystals with few anions or none in our tests, it missed measured formation enthalpies by 0.05 eV per atom and volumes by 1.5% on average."}, "notes": ["A learned potential took the relaxation's first steps, and DFT finished it. No distortion of lower symmetry was looked for, except any that an order of spins or orbitals brings, so the crystal may be unstable against one.", "The values with spin–orbit coupling rest on a further run, with no atom moved. All the others leave it out.", "The hull is built from a list of measured and predicted phases of these elements, in the same method. Most of those were relaxed by a learned potential and then loosely by DFT, which in a few left the potential's cell as it was.", "In our tests the cohesive energies of 22 transition metals missed by 0.4 eV per atom on average, and a compound carries its elements' errors in proportion.", "The states at the Fermi level are averaged over about 0.1 eV.", "The formation energy is relative to fcc Ac, fcc Ir and hcp Zn.", "Actinium has no stable isotope, so this crystal is radioactive."], "caution": "Some of these results are doubtful; see the notes after them.", "structure": {"cell": {"a": 4.392, "c": 8.446}, "sites": [["Ac", "2a", 0, 0, 0], ["Ir", "2c", "1/3", "2/3", 0.25], ["Zn", "2d", "1/3", "2/3", 0.75]], "relaxed_in": "r²SCAN", "before_relaxation": {"source": "a calculated one from the Alexandria database", "space_group": "P6_3/mmc", "cell": {"a": 4.445, "c": 8.337}, "sites": [["Ac", "2a", 0, 0, 0], ["Ir", "2c", "1/3", "2/3", 0.25], ["Zn", "2d", "1/3", "2/3", 0.75]]}}, "values": {"formation_energy_eV_per_atom": -0.612, "energy_above_hull_meV_per_atom": 0, "cohesive_energy_eV_per_atom": 4.65, "band_gap_eV": 0.0, "states_at_fermi_level_per_eV_per_atom": 0.56, "unenhanced_sommerfeld_coefficient_mJ_per_K2_per_mol_of_atoms": 1.32, "density_g_per_cm3": 11.41, "volume_Å3_per_atom": 23.51, "magnetic_order": "none", "formation_energy_with_spin_orbit_eV_per_atom": -0.602, "band_gap_with_spin_orbit_eV": 0.0, "states_at_fermi_level_with_spin_orbit_per_eV_per_atom": 0.54, "dimensions_of_bonding": 3, "is_polar": false, "nearest_neighbours_Å": {"Ir–Zn": 2.54, "Ac–Ir": 3.3}, "neighbours": {"Ac": "6 Ir at 3.30 Å and 6 Zn at 3.30 Å", "Ir": "3 Zn at 2.54 Å and 6 Ac at 3.30 Å", "Zn": "3 Ir at 2.54 Å and 6 Ac at 3.30 Å"}, "lowest_mixture_of_other_formulas": [{"formula": "AcIr2Zn3", "space_group": "P6/mmm", "share_of_atoms": 0.56, "formation_energy_eV_per_atom": -0.531, "structure_is_by_analogy": true}, {"formula": "Ac5Ir3", "space_group": "C2/c", "share_of_atoms": 0.32, "formation_energy_eV_per_atom": -0.68, "structure_is_by_analogy": true}, {"formula": "Ac3Ir2Zn4", "space_group": "C2/m", "share_of_atoms": 0.12, "formation_energy_eV_per_atom": -0.523, "structure_is_from": "OQMD"}], "energy_above_that_mixture_meV_per_atom": -34}, "notes_on_the_results": {"notes": ["Learned potentials relaxed some other structures of this formula and put them higher, and DFT didn't calculate them, so one may still be lower. The nearest is in space group Pnma, and is estimated to lie about 20 meV per atom higher.", "The relaxed crystal is itself among the listed phases, one from Alexandria.", "No lower state came from starting with parallel or opposed spins."]}, "run_times": {"relaxation_and_ground_state": ["The learned potential PET-MAD, first guess at the structure, which DFT may not use (6 atoms): 10 s on 4 vCPUs (AMD EPYC).", "r²SCAN single point, 9 runs: from 9 s (6 atoms, 320 k-points, light settings) to 74 s (12 atoms, 192 k-points, spin-polarised, light settings) on 4 vCPUs (Intel Xeon), summing to 5.5 min.", "r²SCAN single point, 2 runs (12 atoms, 160 k-points, spin-polarised, light settings): 28 to 56 s each on 16 vCPUs (Intel Xeon).", "r²SCAN relaxation (6 atoms, 405 k-points, 5 steps): 71 s on 4 vCPUs (Intel Xeon).", "r²SCAN relaxation (6 atoms, 726 k-points, 5 steps): 28 s on 16 vCPUs (Intel Xeon).", "r²SCAN single point with band energies (6 atoms, 405 k-points, bands at 147 k-points): 35 s on 4 vCPUs (Intel Xeon).", "r²SCAN single point with density of states (6 atoms, 196 k-points, 1,568-point k-mesh for the density of states): 18 s on 4 vCPUs (Intel Xeon).", "r²SCAN+SOC single point with density of states (6 atoms, 196 k-points, 1,568-point k-mesh for the density of states): 95 s on 16 vCPUs (Intel Xeon).", "Together these used 86 vCPU-minutes."]}}